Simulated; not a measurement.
{"material": "amorphous Sm₀.₆Ti₀.₄O₁.₇ on GaN", "family": "amorphous insulators on GaN and silicon carbide", "design": {"channel": "GaN", "host": "Sm", "guest": "Ti", "share": 0.4, "nitrogen": 0}, "what": "one periodic stack of amorphous Sm₀.₆Ti₀.₄O₁.₇ and GaN(0001), with two interfaces", "formula": "Ga120Sm24Ti16H18N120O77", "method": "Quenched from the melt with the learned potential PET-MAD, and partly relaxed in r²SCAN (our DFT code) with the channel's inner planes held. The barriers use this stack's line-up, HSE06 edges for the channel, and dielectric-dependent PBE0 edges for the vibrating glass. The channel is two mirrored halves, whose backs are capped with hydrogen and face each other across a gap.", "check_against_measurements": {"summary": "Barriers for holes were compared with 18 photoemission values from three groups, mostly of simple oxides on GaN. A change of insulator within one group's values was 0.63 eV off, against 1.03 eV for predicting no change, but among the metal oxides alone it was hardly better than predicting no change. Barriers for electrons failed the same check (1.6 eV off, no better than no change), and oxynitrides, the interface's own dipole and the other properties are unchecked.", "properties": {"barrier for holes": {"bar": "missed, with an error in a change of 0.63 eV, where 0.5 was allowed and predicting no change gives 1.03", "least_change_taken_as_resolved": "0.65 eV"}}, "failed": {"barrier for electrons": "an error in a change of 1.63 eV, against a bar of 0.50 and 1.60 for predicting no change"}}, "known_limit": "Against 12 measured cases on GaN and SiC, ten of this method's conduction edges were within about 0.8 eV, as often high as low. MgO's was about 3 eV too low, and that of an oxide of Al and Ti 1.5 eV too high. So a change in the barrier for electrons between insulators was no better than predicting none. Where our DFT code holds a lanthanide's 4f shell in the core, it uses pslibrary's PAW files with an added f projector. That projector was set by agreement with VASP, so a repeat in VASP isn't wholly independent.", "caveats": ["The learned potential treated Sm as Y. DFT has Sm with its 4f shell in the core, so the edges leave out any 4f levels.", "By our own rule, a cell is partly crystallised if its cations' strongest Bragg peak is over half a perfect crystal's. Glassy ones have 0.15 to 0.4 of it, and some lie between.", "The hybrid's gaps of these glasses can miss those of real films by about 2 eV either way. Silica's is 9.9 eV against a measured 8.9 (Afanas'ev and Stesmans, 2000), and MgO's barriers on GaN are 2.3 eV for holes and 0.1 for electrons, against a measured 1.2 and 2.8 (Supardan and colleagues, 2019)."], "quench_ps": 13.8, "partly_crystallised": false, "strongest_bragg_peak_of_the_cations": 0.233, "barriers_ev": {"electrons": 1.102, "holes": 1.031}, "r2scan_gap_at_one_k_point_ev": 2.26, "largest_force_left_ev_angstrom": 0.093, "structure_from_learned_potential": {"lattice_angstrom": [[9.567, 5.524, 0.0], [-9.567, 5.524, 0.0], [0.0, 0.0, 45.304]], "sites_fractional": [["Ga", 0.9893, 0.4881, 0.6195], ["Ga", 0.1577, 0.8228, 0.6216], ["Ga", 0.9937, 0.9966, 0.6178], ["Ga", 0.1707, 0.3351, 0.6204], ["Ga", 0.3325, 0.6633, 0.6202], ["Ga", 0.3255, 0.1599, 0.6213], ["Ga", 0.4975, 0.5007, 0.6171], ["Ga", 0.6596, 0.83, 0.6192], ["Ga", 0.4936, 0.9928, 0.6212], ["Ga", 0.6589, 0.3292, 0.6198], ["Ga", 0.8251, 0.6608, 0.6193], ["Ga", 0.8264, 0.1592, 0.6173], ["N", 0.1608, 0.6576, 0.6067], ["N", 0.326, 0.9923, 0.6066], ["N", 0.1625, 0.1643, 0.6056], ["N", 0.3313, 0.5, 0.6042], ["N", 0.4941, 0.8297, 0.605], ["N", 0.4924, 0.3283, 0.6059], ["N", 0.6645, 0.6675, 0.6042], ["N", 0.8267, 0.9934, 0.6038], ["N", 0.6576, 0.1627, 0.6057], ["N", 0.8266, 0.4943, 0.6052], ["N", 0.9947, 0.828, 0.6061], ["N", 0.9985, 0.3265, 0.6055], ["Ga", 0.1664, 0.6658, 0.5629], ["Ga", 0.3324, 0.9988, 0.5631], ["Ga", 0.1667, 0.167, 0.5624], ["Ga", 0.3327, 0.5003, 0.5616], ["Ga", 0.4992, 0.833, 0.5622], ["Ga", 0.4988, 0.332, 0.5624], ["Ga", 0.667, 0.6676, 0.5616], ["Ga", 0.8324, 0.9988, 0.5614], ["Ga", 0.6646, 0.1659, 0.5623], ["Ga", 0.8325, 0.4992, 0.5621], ["Ga", 0.9999, 0.8325, 0.5625], ["Ga", 0.0006, 0.3327, 0.5622], ["N", 0.0, 0.5, 0.5479], ["N", 0.1667, 0.8333, 0.5479], ["N", 0.0, 0.0, 0.5479], ["N", 0.1667, 0.3333, 0.5479], ["N", 0.3333, 0.6667, 0.5479], ["N", 0.3333, 0.1667, 0.5479], ["N", 0.5, 0.5, 0.5479], ["N", 0.6667, 0.8333, 0.5479], ["N", 0.5, 0.0, 0.5479], ["N", 0.6667, 0.3333, 0.5479], ["N", 0.8333, 0.6667, 0.5479], ["N", 0.8333, 0.1667, 0.5479], ["Ga", 0.0, 0.5, 0.5047], ["Ga", 0.1667, 0.8333, 0.5047], ["Ga", 0.0, 0.0, 0.5047], ["Ga", 0.1667, 0.3333, 0.5047], ["Ga", 0.3333, 0.6667, 0.5047], ["Ga", 0.3333, 0.1667, 0.5047], ["Ga", 0.5, 0.5, 0.5047], ["Ga", 0.6667, 0.8333, 0.5047], ["Ga", 0.5, 0.0, 0.5047], ["Ga", 0.6667, 0.3333, 0.5047], ["Ga", 0.8333, 0.6667, 0.5047], ["Ga", 0.8333, 0.1667, 0.5047], ["N", 0.1667, 0.6667, 0.4905], ["N", 0.3333, 1.0, 0.4905], ["N", 0.1667, 0.1667, 0.4905], ["N", 0.3333, 0.5, 0.4905], ["N", 0.5, 0.8333, 0.4905], ["N", 0.5, 0.3333, 0.4905], ["N", 0.6667, 0.6667, 0.4905], ["N", 0.8333, 1.0, 0.4905], ["N", 0.6667, 0.1667, 0.4905], ["N", 0.8333, 0.5, 0.4905], ["N", 0.0, 0.8333, 0.4905], ["N", 1.0, 0.3333, 0.4905], ["Ga", 0.1667, 0.6667, 0.4473], ["Ga", 0.3333, 1.0, 0.4473], ["Ga", 0.1667, 0.1667, 0.4473], ["Ga", 0.3333, 0.5, 0.4473], ["Ga", 0.5, 0.8333, 0.4473], ["Ga", 0.5, 0.3333, 0.4473], ["Ga", 0.6667, 0.6667, 0.4473], ["Ga", 0.8333, 1.0, 0.4473], ["Ga", 0.6667, 0.1667, 0.4473], ["Ga", 0.8333, 0.5, 0.4473], ["Ga", 0.0, 0.8333, 0.4473], ["Ga", 1.0, 0.3333, 0.4473], ["N", 0.0, 0.5, 0.4332], ["N", 0.1667, 0.8333, 0.4332], ["N", 0.0, 0.0, 0.4332], ["N", 0.1667, 0.3333, 0.4332], ["N", 0.3333, 0.6667, 0.4332], ["N", 0.3333, 0.1667, 0.4332], ["N", 0.5, 0.5, 0.4332], ["N", 0.6667, 0.8333, 0.4332], ["N", 0.5, 0.0, 0.4332], ["N", 0.6667, 0.3333, 0.4332], ["N", 0.8333, 0.6667, 0.4332], ["N", 0.8333, 0.1667, 0.4332], ["Ga", 0.0, 0.5, 0.39], ["Ga", 0.1667, 0.8333, 0.39], ["Ga", 0.0, 0.0, 0.39], ["Ga", 0.1667, 0.3333, 0.39], ["Ga", 0.3333, 0.6667, 0.39], ["Ga", 0.3333, 0.1667, 0.39], ["Ga", 0.5, 0.5, 0.39], ["Ga", 0.6667, 0.8333, 0.39], ["Ga", 0.5, 0.0, 0.39], ["Ga", 0.6667, 0.3333, 0.39], ["Ga", 0.8333, 0.6667, 0.39], ["Ga", 0.8333, 0.1667, 0.39], ["N", 0.1667, 0.6667, 0.3759], ["N", 0.3333, 1.0, 0.3759], ["N", 0.1667, 0.1667, 0.3759], ["N", 0.3333, 0.5, 0.3759], ["N", 0.5, 0.8333, 0.3759], ["N", 0.5, 0.3333, 0.3759], ["N", 0.6667, 0.6667, 0.3759], ["N", 0.8333, 1.0, 0.3759], ["N", 0.6667, 0.1667, 0.3759], ["N", 0.8333, 0.5, 0.3759], ["N", 0.0, 0.8333, 0.3759], ["N", 1.0, 0.3333, 0.3759], ["H", 0.3333, 1.0, 0.3534], ["H", 0.1667, 0.1667, 0.3534], ["H", 0.3333, 0.5, 0.3534], ["H", 0.5, 0.8333, 0.3534], ["H", 0.6667, 0.6667, 0.3534], ["H", 0.6667, 0.1667, 0.3534], ["H", 0.8333, 0.5, 0.3534], ["H", 0.0, 0.8333, 0.3534], ["H", 1.0, 0.3333, 0.3534], ["Ga", 0.006, 0.4996, 0.9963], ["Ga", 0.1696, 0.8334, 0.9993], ["Ga", 0.0012, 0.0002, 0.0028], ["Ga", 0.1695, 0.3328, 0.9988], ["Ga", 0.3413, 0.6669, 0.9978], ["Ga", 0.3402, 0.1655, 0.0012], ["Ga", 0.5036, 0.4979, 0.0015], ["Ga", 0.6688, 0.8292, 0.0002], ["Ga", 0.5054, 0.0003, 0.0025], ["Ga", 0.6742, 0.3358, 0.0014], ["Ga", 0.8429, 0.671, 0.9978], ["Ga", 0.8376, 0.1694, 0.0007], ["N", 0.1721, 0.6667, 0.012], ["N", 0.3354, 0.9973, 0.0143], ["N", 0.1726, 0.1673, 0.0138], ["N", 0.336, 0.4993, 0.0137], ["N", 0.5033, 0.832, 0.0144], ["N", 0.5053, 0.3331, 0.0149], ["N", 0.6735, 0.6649, 0.0136], ["N", 0.8328, 0.9991, 0.0145], ["N", 0.6715, 0.1691, 0.0154], ["N", 0.8418, 0.5035, 0.0126], ["N", 0.0049, 0.8334, 0.0148], ["N", 0.0054, 0.3359, 0.0137], ["Ga", 0.1673, 0.6662, 0.056], ["Ga", 0.3329, 0.9991, 0.0575], ["Ga", 0.1678, 0.1676, 0.0573], ["Ga", 0.3332, 0.5001, 0.0569], ["Ga", 0.4999, 0.8323, 0.0573], ["Ga", 0.5009, 0.3334, 0.0578], ["Ga", 0.6684, 0.6667, 0.057], ["Ga", 0.8325, 0.9999, 0.0575], ["Ga", 0.6677, 0.1673, 0.058], ["Ga", 0.8356, 0.5013, 0.0564], ["Ga", 0.0005, 0.8324, 0.0574], ["Ga", 0.001, 0.3345, 0.0567], ["N", 0.0, 0.5, 0.0715], ["N", 0.1667, 0.8333, 0.0715], ["N", 0.0, 0.0, 0.0715], ["N", 0.1667, 0.3333, 0.0715], ["N", 0.3333, 0.6667, 0.0715], ["N", 0.3333, 0.1667, 0.0715], ["N", 0.5, 0.5, 0.0715], ["N", 0.6667, 0.8333, 0.0715], ["N", 0.5, 0.0, 0.0715], ["N", 0.6667, 0.3333, 0.0715], ["N", 0.8333, 0.6667, 0.0715], ["N", 0.8333, 0.1667, 0.0715], ["Ga", 0.0, 0.5, 0.1147], ["Ga", 0.1667, 0.8333, 0.1147], ["Ga", 0.0, 0.0, 0.1147], ["Ga", 0.1667, 0.3333, 0.1147], ["Ga", 0.3333, 0.6667, 0.1147], ["Ga", 0.3333, 0.1667, 0.1147], ["Ga", 0.5, 0.5, 0.1147], ["Ga", 0.6667, 0.8333, 0.1147], ["Ga", 0.5, 0.0, 0.1147], ["Ga", 0.6667, 0.3333, 0.1147], ["Ga", 0.8333, 0.6667, 0.1147], ["Ga", 0.8333, 0.1667, 0.1147], ["N", 0.1667, 0.6667, 0.1288], ["N", 0.3333, 1.0, 0.1288], ["N", 0.1667, 0.1667, 0.1288], ["N", 0.3333, 0.5, 0.1288], ["N", 0.5, 0.8333, 0.1288], ["N", 0.5, 0.3333, 0.1288], ["N", 0.6667, 0.6667, 0.1288], ["N", 0.8333, 1.0, 0.1288], ["N", 0.6667, 0.1667, 0.1288], ["N", 0.8333, 0.5, 0.1288], ["N", 0.0, 0.8333, 0.1288], ["N", 1.0, 0.3333, 0.1288], ["Ga", 0.1667, 0.6667, 0.172], ["Ga", 0.3333, 1.0, 0.172], ["Ga", 0.1667, 0.1667, 0.172], ["Ga", 0.3333, 0.5, 0.172], ["Ga", 0.5, 0.8333, 0.172], ["Ga", 0.5, 0.3333, 0.172], ["Ga", 0.6667, 0.6667, 0.172], ["Ga", 0.8333, 1.0, 0.172], ["Ga", 0.6667, 0.1667, 0.172], ["Ga", 0.8333, 0.5, 0.172], ["Ga", 0.0, 0.8333, 0.172], ["Ga", 1.0, 0.3333, 0.172], ["N", 0.0, 0.5, 0.1861], ["N", 0.1667, 0.8333, 0.1861], ["N", 0.0, 0.0, 0.1861], ["N", 0.1667, 0.3333, 0.1861], ["N", 0.3333, 0.6667, 0.1861], ["N", 0.3333, 0.1667, 0.1861], ["N", 0.5, 0.5, 0.1861], ["N", 0.6667, 0.8333, 0.1861], ["N", 0.5, 0.0, 0.1861], ["N", 0.6667, 0.3333, 0.1861], ["N", 0.8333, 0.6667, 0.1861], ["N", 0.8333, 0.1667, 0.1861], ["Ga", 0.0, 0.5, 0.2293], ["Ga", 0.1667, 0.8333, 0.2293], ["Ga", 0.0, 0.0, 0.2293], ["Ga", 0.1667, 0.3333, 0.2293], ["Ga", 0.3333, 0.6667, 0.2293], ["Ga", 0.3333, 0.1667, 0.2293], ["Ga", 0.5, 0.5, 0.2293], ["Ga", 0.6667, 0.8333, 0.2293], ["Ga", 0.5, 0.0, 0.2293], ["Ga", 0.6667, 0.3333, 0.2293], ["Ga", 0.8333, 0.6667, 0.2293], ["Ga", 0.8333, 0.1667, 0.2293], ["N", 0.1667, 0.6667, 0.2434], ["N", 0.3333, 1.0, 0.2434], ["N", 0.1667, 0.1667, 0.2434], ["N", 0.3333, 0.5, 0.2434], ["N", 0.5, 0.8333, 0.2434], ["N", 0.5, 0.3333, 0.2434], ["N", 0.6667, 0.6667, 0.2434], ["N", 0.8333, 1.0, 0.2434], ["N", 0.6667, 0.1667, 0.2434], ["N", 0.8333, 0.5, 0.2434], ["N", 0.0, 0.8333, 0.2434], ["N", 1.0, 0.3333, 0.2434], ["H", 0.3333, 1.0, 0.266], ["H", 0.1667, 0.1667, 0.266], ["H", 0.3333, 0.5, 0.266], ["H", 0.5, 0.8333, 0.266], ["H", 0.6667, 0.6667, 0.266], ["H", 0.6667, 0.1667, 0.266], ["H", 0.8333, 0.5, 0.266], ["H", 0.0, 0.8333, 0.266], ["H", 1.0, 0.3333, 0.266], ["O", 0.224, 0.3641, 0.6602], ["O", 0.1336, 0.5866, 0.7775], ["O", 0.3457, 0.3334, 0.8379], ["Sm", 0.3231, 0.6174, 0.7493], ["O", 0.9607, 0.3284, 0.8457], ["Ti", 0.2761, 0.3532, 0.802], ["O", 0.4961, 0.4893, 0.9602], ["O", 0.5282, 0.0278, 0.962], ["Sm", 0.6902, 0.9942, 0.9349], ["O", 0.2456, 0.5111, 0.8215], ["O", 0.612, 0.0846, 0.7937], ["O", 0.5506, 0.2973, 0.8073], ["Sm", 0.3454, 0.1064, 0.8239], ["O", 0.1637, 0.316, 0.9582], ["Sm", 0.9936, 0.2412, 0.747], ["O", 0.1327, 0.7871, 0.6621], ["Sm", 0.1427, 0.9986, 0.756], ["O", 0.8814, 0.0726, 0.9061], ["Sm", 0.7242, 0.8016, 0.8765], ["O", 0.9242, 0.7667, 0.7524], ["Ti", 0.8211, 0.9907, 0.6797], ["O", 0.4861, 0.8049, 0.7705], ["O", 0.5647, 0.8426, 0.8978], ["O", 0.7941, 0.633, 0.6596], ["O", 0.935, 0.1488, 0.7026], ["O", 0.3591, 0.6697, 0.9568], ["O", 0.9791, 0.973, 0.9627], ["Sm", 0.9175, 0.5351, 0.751], ["O", 0.8749, 0.6875, 0.9568], ["O", 0.8394, 0.1742, 0.9604], ["O", 0.9701, 0.6402, 0.8903], ["O", 0.8046, 0.5565, 0.7933], ["O", 0.9623, 0.4501, 0.6596], ["Ti", 0.8643, 0.7476, 0.7899], ["Sm", 0.6981, 0.8515, 0.7451], ["Sm", 0.4319, 0.3043, 0.7472], ["O", 0.4056, 0.819, 0.8439], ["O", 0.2994, 0.1339, 0.6612], ["O", 0.0335, 0.5766, 0.8348], ["Sm", 0.3025, 0.4769, 0.8669], ["O", 0.6348, 0.9751, 0.7131], ["Ti", 0.3791, 0.513, 0.6855], ["O", 0.4664, 0.9585, 0.6619], ["O", 0.5444, 0.6252, 0.8491], ["O", 0.675, 0.3354, 0.9595], ["Sm", 0.4788, 0.9974, 0.7534], ["Sm", 0.2227, 0.7548, 0.8151], ["O", 0.5927, 0.0988, 0.9088], ["Sm", 0.5494, 0.7798, 0.8163], ["Ti", 0.5003, 0.8381, 0.6877], ["Ti", 0.6823, 0.2636, 0.7886], ["O", 0.6449, 0.8052, 0.9594], ["O", 0.2794, 0.194, 0.7876], ["Sm", 0.8043, 0.2826, 0.687], ["Sm", 0.6429, 0.5045, 0.8294], ["O", 0.9413, 0.8536, 0.9007], ["O", 0.1099, 0.965, 0.7077], ["Sm", 0.3129, 0.2987, 0.9306], ["Ti", 0.0321, 0.8833, 0.9397], ["O", 0.54, 0.3033, 0.9086], ["Sm", 0.1498, 0.1714, 0.689], ["Ti", 0.0422, 0.4315, 0.8117], ["O", 0.4994, 0.1063, 0.8586], ["Ti", 0.0422, 0.0797, 0.8929], ["Ti", 0.6419, 0.4828, 0.6803], ["Sm", 0.1352, 0.5944, 0.6866], ["O", 0.8839, 0.3486, 0.786], ["O", 0.0574, 0.6749, 0.7184], ["O", 0.3475, 0.6587, 0.6622], ["O", 0.8298, 0.3496, 0.9012], ["O", 0.0213, 0.5002, 0.9552], ["O", 0.1759, 0.2073, 0.7373], ["O", 0.6481, 0.8509, 0.66], ["O", 0.8071, 0.8562, 0.706], ["O", 0.9691, 0.9992, 0.6587], ["Sm", 0.1993, 0.678, 0.9306], ["O", 0.728, 0.4119, 0.8592], ["O", 0.158, 0.2733, 0.8941], ["O", 0.6966, 0.7388, 0.7884], ["O", 0.2287, 0.48, 0.7117], ["O", 0.5195, 0.5321, 0.6573], ["O", 0.7286, 0.9304, 0.8387], ["O", 0.0242, 0.0175, 0.8557], ["O", 0.3608, 0.087, 0.7327], ["O", 0.4948, 0.6787, 0.7109], ["O", 0.2985, 0.9454, 0.7875], ["O", 0.7931, 0.1291, 0.6568], ["Ti", 0.9609, 0.4701, 0.8711], ["O", 0.0062, 0.9275, 0.7988], ["Sm", 0.2958, 0.9694, 0.6885], ["Ti", 0.4647, 0.9236, 0.8794], ["O", 0.1172, 0.5046, 0.8929], ["O", 0.0816, 0.2788, 0.7961], ["O", 0.8441, 0.7212, 0.8439], ["O", 0.1632, 0.0587, 0.9192], ["O", 0.65, 0.3357, 0.6624], ["Sm", 0.938, 0.7598, 0.6968], ["Sm", 0.9966, 0.3111, 0.9287], ["Sm", 0.7761, 0.5258, 0.9241], ["O", 0.4501, 0.4033, 0.7042], ["O", 0.8534, 0.04, 0.7676], ["O", 0.6261, 0.2605, 0.7513], ["O", 0.353, 0.8172, 0.714], ["O", 0.7468, 0.5236, 0.7129], ["O", 0.315, 0.8536, 0.8999], ["Sm", 0.921, 0.0589, 0.8152], ["O", 0.6605, 0.6378, 0.9127], ["O", 0.3915, 0.4717, 0.7734], ["Ti", 0.533, 0.1777, 0.9427], ["O", 0.9358, 0.3836, 0.7238], ["Ti", 0.6311, 0.2521, 0.8816], ["Ti", 0.0037, 0.7969, 0.8653], ["Ti", 0.5211, 0.6341, 0.9366], ["O", 0.3815, 0.5175, 0.9113], ["O", 0.1584, 0.8353, 0.9572], ["O", 0.3811, 0.1752, 0.9602], ["O", 0.169, 0.8782, 0.8458]]}, "structure_after_r2scan": {"lattice_angstrom": [[9.567, 5.524, 0.0], [-9.567, 5.524, 0.0], [0.0, 0.0, 45.304]], "sites_fractional": [["Ga", 0.9866, 0.4895, 0.6195], ["Ga", 0.1572, 0.8251, 0.6204], ["Ga", 0.9946, 0.0011, 0.6175], ["Ga", 0.1706, 0.3403, 0.6193], ["Ga", 0.3329, 0.6662, 0.6198], ["Ga", 0.3268, 0.1641, 0.6201], ["Ga", 0.4974, 0.5032, 0.6159], ["Ga", 0.6605, 0.8334, 0.6183], ["Ga", 0.4946, 0.9961, 0.6202], ["Ga", 0.659, 0.3321, 0.6195], ["Ga", 0.824, 0.6623, 0.618], ["Ga", 0.8273, 0.1638, 0.6173], ["N", 0.1601, 0.6589, 0.6066], ["N", 0.326, 0.9948, 0.6062], ["N", 0.1629, 0.1683, 0.6052], ["N", 0.3325, 0.5041, 0.6034], ["N", 0.4942, 0.8324, 0.6045], ["N", 0.4937, 0.3316, 0.6052], ["N", 0.6643, 0.6706, 0.6035], ["N", 0.8273, 0.9976, 0.6036], ["N", 0.6583, 0.1659, 0.6054], ["N", 0.8255, 0.4962, 0.6045], ["N", 0.9941, 0.8311, 0.6058], ["N", 0.9978, 0.3298, 0.6051], ["Ga", 0.1661, 0.6655, 0.5629], ["Ga", 0.3324, 0.9992, 0.5629], ["Ga", 0.1667, 0.1675, 0.5622], ["Ga", 0.3329, 0.5009, 0.5613], ["Ga", 0.4991, 0.8332, 0.5619], ["Ga", 0.4992, 0.3325, 0.5621], ["Ga", 0.667, 0.668, 0.5612], ["Ga", 0.8325, 0.9994, 0.5614], ["Ga", 0.6648, 0.1665, 0.5622], ["Ga", 0.8324, 0.4992, 0.5618], ["Ga", 0.9996, 0.833, 0.5623], ["Ga", 0.0004, 0.3331, 0.5621], ["N", 0.0, 0.5, 0.5479], ["N", 0.1667, 0.8333, 0.5479], ["N", 0.0, 0.0, 0.5479], ["N", 0.1667, 0.3333, 0.5479], ["N", 0.3333, 0.6667, 0.5479], ["N", 0.3333, 0.1667, 0.5479], ["N", 0.5, 0.5, 0.5479], ["N", 0.6667, 0.8333, 0.5479], ["N", 0.5, 0.0, 0.5479], ["N", 0.6667, 0.3333, 0.5479], ["N", 0.8333, 0.6667, 0.5479], ["N", 0.8333, 0.1667, 0.5479], ["Ga", 0.0, 0.5, 0.5047], ["Ga", 0.1667, 0.8333, 0.5047], ["Ga", 0.0, 0.0, 0.5047], ["Ga", 0.1667, 0.3333, 0.5047], ["Ga", 0.3333, 0.6667, 0.5047], ["Ga", 0.3333, 0.1667, 0.5047], ["Ga", 0.5, 0.5, 0.5047], ["Ga", 0.6667, 0.8333, 0.5047], ["Ga", 0.5, 0.0, 0.5047], ["Ga", 0.6667, 0.3333, 0.5047], ["Ga", 0.8333, 0.6667, 0.5047], ["Ga", 0.8333, 0.1667, 0.5047], ["N", 0.1667, 0.6667, 0.4905], ["N", 0.3333, 1.0, 0.4905], ["N", 0.1667, 0.1667, 0.4905], ["N", 0.3333, 0.5, 0.4905], ["N", 0.5, 0.8333, 0.4905], ["N", 0.5, 0.3333, 0.4905], ["N", 0.6667, 0.6667, 0.4905], ["N", 0.8333, 1.0, 0.4905], ["N", 0.6667, 0.1667, 0.4905], ["N", 0.8333, 0.5, 0.4905], ["N", 0.0, 0.8333, 0.4905], ["N", 1.0, 0.3333, 0.4905], ["Ga", 0.1667, 0.6667, 0.4473], ["Ga", 0.3333, 1.0, 0.4473], ["Ga", 0.1667, 0.1667, 0.4473], ["Ga", 0.3333, 0.5, 0.4473], ["Ga", 0.5, 0.8333, 0.4473], ["Ga", 0.5, 0.3333, 0.4473], ["Ga", 0.6667, 0.6667, 0.4473], ["Ga", 0.8333, 1.0, 0.4473], ["Ga", 0.6667, 0.1667, 0.4473], ["Ga", 0.8333, 0.5, 0.4473], ["Ga", 0.0, 0.8333, 0.4473], ["Ga", 1.0, 0.3333, 0.4473], ["N", 0.0, 0.5, 0.4332], ["N", 0.1667, 0.8333, 0.4332], ["N", 0.0, 0.0, 0.4332], ["N", 0.1667, 0.3333, 0.4332], ["N", 0.3333, 0.6667, 0.4332], ["N", 0.3333, 0.1667, 0.4332], ["N", 0.5, 0.5, 0.4332], ["N", 0.6667, 0.8333, 0.4332], ["N", 0.5, 0.0, 0.4332], ["N", 0.6667, 0.3333, 0.4332], ["N", 0.8333, 0.6667, 0.4332], ["N", 0.8333, 0.1667, 0.4332], ["Ga", 0.0, 0.5, 0.39], ["Ga", 0.1667, 0.8333, 0.39], ["Ga", 0.0, 0.0, 0.39], ["Ga", 0.1667, 0.3333, 0.39], ["Ga", 0.3333, 0.6667, 0.39], ["Ga", 0.3333, 0.1667, 0.39], ["Ga", 0.5, 0.5, 0.39], ["Ga", 0.6667, 0.8333, 0.39], ["Ga", 0.5, 0.0, 0.39], ["Ga", 0.6667, 0.3333, 0.39], ["Ga", 0.8333, 0.6667, 0.39], ["Ga", 0.8333, 0.1667, 0.39], ["N", 0.1667, 0.6667, 0.3759], ["N", 0.3333, 1.0, 0.3759], ["N", 0.1667, 0.1667, 0.3759], ["N", 0.3333, 0.5, 0.3759], ["N", 0.5, 0.8333, 0.3759], ["N", 0.5, 0.3333, 0.3759], ["N", 0.6667, 0.6667, 0.3759], ["N", 0.8333, 1.0, 0.3759], ["N", 0.6667, 0.1667, 0.3759], ["N", 0.8333, 0.5, 0.3759], ["N", 0.0, 0.8333, 0.3759], ["N", 1.0, 0.3333, 0.3759], ["H", 0.3333, 1.0, 0.3534], ["H", 0.1667, 0.1667, 0.3534], ["H", 0.3333, 0.5, 0.3534], ["H", 0.5, 0.8333, 0.3534], ["H", 0.6667, 0.6667, 0.3534], ["H", 0.6667, 0.1667, 0.3534], ["H", 0.8333, 0.5, 0.3534], ["H", 0.0, 0.8333, 0.3534], ["H", 1.0, 0.3333, 0.3534], ["Ga", 0.0051, 0.4999, 0.9973], ["Ga", 0.1705, 0.8354, 0.9998], ["Ga", 0.0034, 0.0019, 0.0023], ["Ga", 0.1711, 0.3349, 0.0001], ["Ga", 0.3435, 0.6696, 0.0002], ["Ga", 0.34, 0.1671, 0.0018], ["Ga", 0.5055, 0.5006, 0.0015], ["Ga", 0.6703, 0.8319, 0.0007], ["Ga", 0.5057, 0.0022, 0.0029], ["Ga", 0.6736, 0.3358, 0.0016], ["Ga", 0.8445, 0.6744, 0.9976], ["Ga", 0.8382, 0.1703, 0.0015], ["N", 0.1723, 0.6681, 0.0126], ["N", 0.336, 0.999, 0.0148], ["N", 0.1729, 0.1683, 0.0144], ["N", 0.3387, 0.5011, 0.0146], ["N", 0.5065, 0.836, 0.0153], ["N", 0.506, 0.3351, 0.0151], ["N", 0.6749, 0.6674, 0.0138], ["N", 0.8355, 0.0004, 0.0146], ["N", 0.6722, 0.1704, 0.0158], ["N", 0.841, 0.5051, 0.0127], ["N", 0.006, 0.8354, 0.0149], ["N", 0.0059, 0.3371, 0.0144], ["Ga", 0.1671, 0.6665, 0.0564], ["Ga", 0.3329, 0.9993, 0.0577], ["Ga", 0.1675, 0.1673, 0.0575], ["Ga", 0.3336, 0.5, 0.0573], ["Ga", 0.5007, 0.8333, 0.0578], ["Ga", 0.501, 0.3338, 0.0578], ["Ga", 0.6686, 0.6669, 0.057], ["Ga", 0.8331, 0.9999, 0.0575], ["Ga", 0.6676, 0.1675, 0.0581], ["Ga", 0.8352, 0.5016, 0.0564], ["Ga", 0.0003, 0.8328, 0.0574], ["Ga", 0.001, 0.3347, 0.0571], ["N", 0.0, 0.5, 0.0715], ["N", 0.1667, 0.8333, 0.0715], ["N", 0.0, 0.0, 0.0715], ["N", 0.1667, 0.3333, 0.0715], ["N", 0.3333, 0.6667, 0.0715], ["N", 0.3333, 0.1667, 0.0715], ["N", 0.5, 0.5, 0.0715], ["N", 0.6667, 0.8333, 0.0715], ["N", 0.5, 0.0, 0.0715], ["N", 0.6667, 0.3333, 0.0715], ["N", 0.8333, 0.6667, 0.0715], ["N", 0.8333, 0.1667, 0.0715], ["Ga", 0.0, 0.5, 0.1147], ["Ga", 0.1667, 0.8333, 0.1147], ["Ga", 0.0, 0.0, 0.1147], ["Ga", 0.1667, 0.3333, 0.1147], ["Ga", 0.3333, 0.6667, 0.1147], ["Ga", 0.3333, 0.1667, 0.1147], ["Ga", 0.5, 0.5, 0.1147], ["Ga", 0.6667, 0.8333, 0.1147], ["Ga", 0.5, 0.0, 0.1147], ["Ga", 0.6667, 0.3333, 0.1147], ["Ga", 0.8333, 0.6667, 0.1147], ["Ga", 0.8333, 0.1667, 0.1147], ["N", 0.1667, 0.6667, 0.1288], ["N", 0.3333, 1.0, 0.1288], ["N", 0.1667, 0.1667, 0.1288], ["N", 0.3333, 0.5, 0.1288], ["N", 0.5, 0.8333, 0.1288], ["N", 0.5, 0.3333, 0.1288], ["N", 0.6667, 0.6667, 0.1288], ["N", 0.8333, 1.0, 0.1288], ["N", 0.6667, 0.1667, 0.1288], ["N", 0.8333, 0.5, 0.1288], ["N", 0.0, 0.8333, 0.1288], ["N", 1.0, 0.3333, 0.1288], ["Ga", 0.1667, 0.6667, 0.172], ["Ga", 0.3333, 1.0, 0.172], ["Ga", 0.1667, 0.1667, 0.172], ["Ga", 0.3333, 0.5, 0.172], ["Ga", 0.5, 0.8333, 0.172], ["Ga", 0.5, 0.3333, 0.172], ["Ga", 0.6667, 0.6667, 0.172], ["Ga", 0.8333, 1.0, 0.172], ["Ga", 0.6667, 0.1667, 0.172], ["Ga", 0.8333, 0.5, 0.172], ["Ga", 0.0, 0.8333, 0.172], ["Ga", 1.0, 0.3333, 0.172], ["N", 0.0, 0.5, 0.1861], ["N", 0.1667, 0.8333, 0.1861], ["N", 0.0, 0.0, 0.1861], ["N", 0.1667, 0.3333, 0.1861], ["N", 0.3333, 0.6667, 0.1861], ["N", 0.3333, 0.1667, 0.1861], ["N", 0.5, 0.5, 0.1861], ["N", 0.6667, 0.8333, 0.1861], ["N", 0.5, 0.0, 0.1861], ["N", 0.6667, 0.3333, 0.1861], ["N", 0.8333, 0.6667, 0.1861], ["N", 0.8333, 0.1667, 0.1861], ["Ga", 0.0, 0.5, 0.2293], ["Ga", 0.1667, 0.8333, 0.2293], ["Ga", 0.0, 0.0, 0.2293], ["Ga", 0.1667, 0.3333, 0.2293], ["Ga", 0.3333, 0.6667, 0.2293], ["Ga", 0.3333, 0.1667, 0.2293], ["Ga", 0.5, 0.5, 0.2293], ["Ga", 0.6667, 0.8333, 0.2293], ["Ga", 0.5, 0.0, 0.2293], ["Ga", 0.6667, 0.3333, 0.2293], ["Ga", 0.8333, 0.6667, 0.2293], ["Ga", 0.8333, 0.1667, 0.2293], ["N", 0.1667, 0.6667, 0.2434], ["N", 0.3333, 1.0, 0.2434], ["N", 0.1667, 0.1667, 0.2434], ["N", 0.3333, 0.5, 0.2434], ["N", 0.5, 0.8333, 0.2434], ["N", 0.5, 0.3333, 0.2434], ["N", 0.6667, 0.6667, 0.2434], ["N", 0.8333, 1.0, 0.2434], ["N", 0.6667, 0.1667, 0.2434], ["N", 0.8333, 0.5, 0.2434], ["N", 0.0, 0.8333, 0.2434], ["N", 1.0, 0.3333, 0.2434], ["H", 0.3333, 1.0, 0.266], ["H", 0.1667, 0.1667, 0.266], ["H", 0.3333, 0.5, 0.266], ["H", 0.5, 0.8333, 0.266], ["H", 0.6667, 0.6667, 0.266], ["H", 0.6667, 0.1667, 0.266], ["H", 0.8333, 0.5, 0.266], ["H", 0.0, 0.8333, 0.266], ["H", 1.0, 0.3333, 0.266], ["O", 0.2186, 0.3828, 0.6585], ["O", 0.1292, 0.5975, 0.7775], ["O", 0.3924, 0.4101, 0.8384], ["Sm", 0.3273, 0.6337, 0.7485], ["O", 0.9641, 0.3293, 0.8432], ["Ti", 0.298, 0.3952, 0.8041], ["O", 0.5085, 0.4986, 0.9602], ["O", 0.5229, 0.0267, 0.9626], ["Sm", 0.687, 0.9978, 0.9341], ["O", 0.2471, 0.5421, 0.8216], ["O", 0.6084, 0.0908, 0.7966], ["O", 0.5915, 0.3558, 0.7895], ["Sm", 0.2896, 0.0896, 0.8287], ["O", 0.1707, 0.3239, 0.96], ["Sm", 0.0055, 0.2663, 0.7469], ["O", 0.13, 0.7925, 0.6608], ["Sm", 0.1515, 0.0142, 0.7558], ["O", 0.8859, 0.0551, 0.9053], ["Sm", 0.7486, 0.8288, 0.8783], ["O", 0.9176, 0.8021, 0.7528], ["Ti", 0.8245, 0.0027, 0.6788], ["O", 0.5044, 0.8202, 0.7692], ["O", 0.5442, 0.8358, 0.8978], ["O", 0.7867, 0.6308, 0.6579], ["O", 0.9348, 0.1539, 0.7038], ["O", 0.3711, 0.6787, 0.9601], ["O", 0.9964, 0.9835, 0.9619], ["Sm", 0.918, 0.5593, 0.7505], ["O", 0.8781, 0.6969, 0.9569], ["O", 0.8389, 0.1725, 0.9616], ["O", 0.9466, 0.6094, 0.893], ["O", 0.8554, 0.6107, 0.7961], ["O", 0.9476, 0.4513, 0.6591], ["Ti", 0.8862, 0.7853, 0.7926], ["Sm", 0.7194, 0.8611, 0.7458], ["Sm", 0.4406, 0.3279, 0.7485], ["O", 0.4099, 0.8173, 0.8463], ["O", 0.3061, 0.1478, 0.6599], ["O", 0.0278, 0.5848, 0.8385], ["Sm", 0.3659, 0.5815, 0.8652], ["O", 0.6445, 0.9861, 0.7107], ["Ti", 0.385, 0.5276, 0.6844], ["O", 0.4741, 0.9678, 0.6608], ["O", 0.5774, 0.6887, 0.8463], ["O", 0.6713, 0.3284, 0.96], ["Sm", 0.4888, 0.006, 0.751], ["Sm", 0.2288, 0.7619, 0.8147], ["O", 0.5697, 0.091, 0.9087], ["Sm", 0.5973, 0.8711, 0.8156], ["Ti", 0.5084, 0.8471, 0.6861], ["Ti", 0.6932, 0.2671, 0.784], ["O", 0.6518, 0.8116, 0.9601], ["O", 0.286, 0.2271, 0.7922], ["Sm", 0.7861, 0.2783, 0.6907], ["Sm", 0.6421, 0.5357, 0.8241], ["O", 0.967, 0.8556, 0.8976], ["O", 0.1142, 0.9834, 0.7068], ["Sm", 0.3243, 0.3117, 0.9298], ["Ti", 0.0447, 0.889, 0.9391], ["O", 0.5343, 0.3052, 0.9098], ["Sm", 0.1627, 0.1966, 0.6889], ["Ti", 0.0469, 0.4499, 0.811], ["O", 0.4772, 0.1014, 0.8586], ["Ti", 0.0642, 0.0909, 0.8922], ["Ti", 0.6368, 0.4851, 0.6793], ["Sm", 0.1261, 0.5888, 0.6869], ["O", 0.8889, 0.3645, 0.7852], ["O", 0.0727, 0.706, 0.7195], ["O", 0.3511, 0.6693, 0.6617], ["O", 0.8108, 0.3283, 0.8962], ["O", 0.0166, 0.4982, 0.9565], ["O", 0.1904, 0.2272, 0.7389], ["O", 0.6507, 0.8583, 0.6586], ["O", 0.803, 0.8597, 0.7029], ["O", 0.9725, 0.0078, 0.6582], ["Sm", 0.2046, 0.6702, 0.9322], ["O", 0.685, 0.4021, 0.8561], ["O", 0.151, 0.2757, 0.8987], ["O", 0.7097, 0.7584, 0.7929], ["O", 0.2347, 0.477, 0.7118], ["O", 0.5168, 0.5347, 0.6558], ["O", 0.7768, 0.9892, 0.8437], ["O", 0.1096, 0.0988, 0.8536], ["O", 0.3719, 0.1066, 0.7326], ["O", 0.4992, 0.686, 0.7089], ["O", 0.2972, 0.9562, 0.7879], ["O", 0.798, 0.1398, 0.6568], ["Ti", 0.9609, 0.4583, 0.8715], ["O", 0.0395, 0.9573, 0.8025], ["Sm", 0.2991, 0.9775, 0.6878], ["Ti", 0.4493, 0.9283, 0.8815], ["O", 0.113, 0.5027, 0.8933], ["O", 0.1031, 0.3224, 0.7944], ["O", 0.8503, 0.7355, 0.8455], ["O", 0.1783, 0.064, 0.9183], ["O", 0.6416, 0.3369, 0.6618], ["Sm", 0.9421, 0.7745, 0.6932], ["Sm", 0.0005, 0.3075, 0.9292], ["Sm", 0.7602, 0.5207, 0.9256], ["O", 0.4508, 0.4107, 0.7022], ["O", 0.8635, 0.0582, 0.7711], ["O", 0.6696, 0.2393, 0.7447], ["O", 0.3632, 0.826, 0.7138], ["O", 0.7427, 0.5249, 0.7127], ["O", 0.2914, 0.8468, 0.8993], ["Sm", 0.9648, 0.1121, 0.8182], ["O", 0.6538, 0.6444, 0.9121], ["O", 0.4103, 0.5017, 0.7745], ["Ti", 0.5244, 0.1746, 0.9429], ["O", 0.9584, 0.4167, 0.7209], ["Ti", 0.617, 0.2537, 0.8796], ["Ti", 0.9971, 0.7564, 0.8664], ["Ti", 0.5218, 0.6442, 0.9378], ["O", 0.3718, 0.5373, 0.9138], ["O", 0.1632, 0.8388, 0.958], ["O", 0.3777, 0.1751, 0.9614], ["O", 0.1606, 0.8676, 0.8479]]}, "definitions": "The barrier for holes is the channel's valence edge less the insulator's, and that for electrons is the insulator's conduction edge less the channel's. By our own rule, the glass's valence edge passes over one filled level for every 20 anions, which in oxides usually puts it 0.2 to 0.7 eV under the highest, and with nitrogen can put it further. Its conduction edge passes over up to as many empty levels that are spread over fewer than ten atoms.", "run_times": ["r²SCAN and HSE06 on the channel's crystal in our DFT code (4 atoms): 11 s on 16 vCPUs (Intel Xeon).", "melt, quench and vibrations of the glass with PET-MAD, 6 runs (100 atoms): 1,470 to 1,981 s each on 4 vCPUs (AMD EPYC).", "r²SCAN relaxation of the glass in our DFT code, 6 runs (100 atoms): 334 to 703 s each on 16 vCPUs (Intel Xeon).", "levels of the glass in our DFT code, once with HSE06 and twice with dielectric-dependent PBE0, 6 runs (100 atoms): 313 to 449 s each on 16 vCPUs (AMD EPYC, Intel Xeon).", "melt and quench of the insulator on the channel with PET-MAD, 10 runs (285 atoms): 716 to 1,649 s each on 16 vCPUs (AMD EPYC, Intel Xeon).", "r²SCAN relaxation of the stack in our DFT code, 10 runs (375 atoms): 560 to 1,437 s each on 16 vCPUs (AMD EPYC, Intel Xeon)."]}